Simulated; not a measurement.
{"formula": "Ti6RhBi2", "space_group": "P-62m", "property": "orbital make-up of the electronic states", "method": {"name": "r²SCAN, with Löwdin's projections of the states", "program": "our DFT code", "known_error": "In our tests on 61 crystals, our DFT code and VASP agreed within 0.05 eV on a centre and 1 point on a share nine times in ten, but another choice of orbitals often changes a share by 10 to 60% of itself, and typically moves a centre by 0.1 eV, or by 0.3 for an early metal's d and 0.7 for a metal's p."}, "notes": ["Our DFT code projects the states on free atoms' orbitals, made orthogonal by Löwdin's method, and our own script averages over energy, so counts and shares are approximate.", "A shell's centre is the mean energy of the middle 80% of its filled states, over all its element's atoms, and its marks are the means around their 10% and 90% points. Its count includes its share of the bonds, so a formally empty shell has one too.", "Energies are from the Fermi level, and states are counted down to −12 eV, or −17 for Ti 3d, Bi 6s and Bi 6p. A shell may have gaps between its marks, so its centre is a mean and needn't be a level. Weight in a distant band can pull a mark far out, and the centre too.", "Densities of states are of both spins, and are converged to about 5%, except beside narrow peaks and in dips. Those at the Fermi level are averaged over about 0.1 eV, so beside a steep edge they take in its tail.", "The rest of the states lies in shells that aren't named, such as most elements' outer s, or in no orbital, as between the atoms. Most metals' empty p shells aren't projected on, so their neighbours' counts and shares take in part of that weight.", "These states are calculated without spin–orbit coupling, which would split Bi 6p."], "caution": "The crystal's structure or ground state is in some doubt; see the notes after the results.", "structure": {"cell": {"a": 7.482, "c": 3.506}, "sites": [["Ti", "3f", 0.3869, 0, 0], ["Ti", "3g", 0.7577, 0, 0.5], ["Rh", "1a", 0, 0, 0], ["Bi", "2d", "1/3", "2/3", 0.5]], "relaxed_in": "r²SCAN", "starting_structure": "a calculated one from the Open Quantum Materials Database"}, "values": {"filled_shells": {"Ti 3d": {"electrons_per_atom": 2.9, "centre_eV": -1.52, "lower_mark_eV": -4.0, "upper_mark_eV": -0.3}, "Rh 4d": {"electrons_per_atom": 8.2, "centre_eV": -3.53, "lower_mark_eV": -4.3, "upper_mark_eV": -2.3}, "Bi 6s": {"electrons_per_atom": 1.6, "centre_eV": -12.01, "lower_mark_eV": -12.8, "upper_mark_eV": -9.1}, "Bi 6p": {"electrons_per_atom": 3.8, "centre_eV": -3.81, "lower_mark_eV": -5.5, "upper_mark_eV": -1.7}}, "states_at_the_fermi_level_per_eV_per_atom": 0.46, "mean_states_per_eV_per_atom_in_ranges_from_the_fermi_level": {"−1.5 to 0 eV": 1.04, "−0.3 to 0 eV": 0.62, "0 to 0.3 eV": 0.81, "0 to 1.5 eV": 1.2}, "shares_at_the_fermi_level_percent": {"Ti 3d": 86, "Rh 4d": 4, "Bi 6p": 2, "the rest": 7}, "states_at_the_fermi_level_per_eV_per_atom_of_its_element": {"Ti 3d": 0.59, "Rh 4d": 0.18, "Bi 6s": 0.003, "Bi 6p": 0.038}}, "ground_state": {"method": "r²SCAN", "program": "our DFT code", "energy_above_hull_meV_per_atom": 83, "magnetic_order": "antiferromagnetic"}, "notes_on_the_results": {"notes": ["Within 1.5 eV of the Fermi level the density of states, per eV and atom and averaged over about 0.1 eV, is highest (1.65) at the upper end of that range. Within 1.5 eV of the Fermi level it is lowest (0.46) at the Fermi level.", "The remaining notes are on the crystal's structure and ground state.", "Only some starts reach its moments, and DFT often gives such a metal moments that the real one lacks, so this one's may not be real.", "In its magnetic order, a distortion shifts atoms by up to 0.02 Å, which is averaged out in the structure that is given."]}, "run_times": {"this_property": ["Our DFT code, r²SCAN single point with density of states (18 atoms, 6×6×6 k-mesh, 11×11×11 k-mesh for the density of states, spin-polarised): 3.9 min on 16 vCPUs (AMD EPYC)."]}}